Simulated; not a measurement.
{"formula": "YFeGa3", "space_group": "Pm-3m", "property": "altermagnetism and spin splitting", "method": {"name": "r²SCAN", "program": "dft", "known_error": "Its classing of a given order agreed with a second analysis for all 137 antiferromagnets in our tests, so it is as sure as the calculated order and structure."}, "notes": ["The remaining notes are on the crystal's structure and ground state.", "r²SCAN puts the magnetic metals Cr, Fe and Co too low in energy beside many of their compounds, so one that has been made can seem unstable, most of all where that element is among its competing phases.", "r²SCAN can give a metal moments that are too large, or that the real one lacks, and can choose the wrong order."], "caution": "The crystal's structure or ground state is in some doubt; see the notes after the results.", "structure": {"cell": {"a": 6.371}, "sites": [["Y", "3c", 0, 0.5, 0.5], ["Fe", "3d", 0.5, 0, 0], ["Ga", "1b", 0.5, 0.5, 0.5], ["Ga", "8g", 0.2067, 0.2067, 0.2067]], "relaxed_in": "r²SCAN", "starting_structure": "a guess, made by putting other elements into another crystal's structure, and relaxing or resizing it with learned potentials"}, "values": {"is_altermagnet": false, "largest_spin_moment_within_a_sphere_μB": 2.49}, "ground_state": {"method": "r²SCAN", "program": "dft", "energy_above_hull_meV_per_atom": 100, "magnetic_order": "antiferromagnetic"}, "notes_on_the_results": {"notes": ["In the calculated order, spins are opposed in 2/3 of the Fe–Fe pairs at 4.51 Å and in 1/3 at 6.37 Å. The real crystal's pattern can be another.", "It isn't an altermagnet, since a translation takes one spin's atoms to the other's, which makes the two spins' bands the same at every k-point. None of the orders that were searched is one.", "The remaining notes are on the crystal's structure and ground state.", "A non-collinear magnetic order, of which none was calculated, is likely to be lower.", "In its magnetic order, a distortion shifts atoms by up to 0.05 Å, which is averaged out in the structure that is given."]}}